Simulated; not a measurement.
{"material": "amorphous SiO₂/largely crystalline HfO₂ with an oxide layer of 75% Tb and 25% P", "family": "dipole layers between amorphous silica and largely crystalline hafnia", "design": {"dopant": "Tb", "codopant": "P", "share": 25}, "added_cations_1e14_per_cm2": {"P": 1.81, "Tb": 5.44}, "method": "Learned potentials made this structure. NEP89 quenched the two films, and PET-MAD relaxed them, and then, with every mass set to 25 u, melted the middle of the stack at 5000 K, held it at 3200 K for 4.5 ps, cooled it to 1400 K in 9 ps and then to 100 K, and relaxed it. r²SCAN in our DFT code at 500 eV (PAW, Γ point, dipole correction) then relaxed it for up to 12 steps, towards 0.12 eV/Å. Atoms tagged 0 stayed where the potentials put them, and those tagged 2 moved as one body. The undoped stacks' and crystalline oxides' values were calculated beforehand in our DFT code, with the same PAW files. A threshold shift is the vacuum step of a blank, which is the same stack with a layer of HfO₂, less this stack's. The learned potential is poor for open 4f shells, so it melted Y in place of Tb, and only the DFT relaxation tells the two apart. There Tb is trivalent, with its 4f electrons held in the core, so their levels are left out of the gap. In trials with P alone, no chain of bonds joined the silica to the hafnia in 3 of 16 cells. The shift of such a cell is that of two separate faces with the oxide between them, and not of a bonded gate stack.", "check_against_measurements": "This method missed its check: for six elements, differences between mean shifts were 0.32 V off, where 0.25 was allowed and predicting no change gives 0.44. That supports a large change's direction, and not its size. The other quantities are unchecked. No measured shift was compared for P. No measured shift was compared for Tb.", "limits": "There is no silicon channel, gate metal or fixed charge, and the layer was put at the interface by hand. The potentials have no explicit long-range electrostatics. PET-MAD's energies favour large dipoles more than r²SCAN's do, so it probably exaggerates differences between layers. The slab's free faces can set its gap. The melt's height is fixed by an assumed volume for each oxide, which the added thickness mostly repeats.", "note": "This is one small glass. Its step scatters from glass to glass by 0.6 to 1.2 V, depending on the layer, so only the mean of many is a prediction. A state's shares are as our DFT code divides it among the atoms, and another division would give other shares.", "caution": "Some of these results are doubtful; see the notes after them.", "zero_of_the_shifts": "The blank only adds HfO₂ to HfO₂, which should shift nothing, yet its vacuum step lies 0.26 ± 0.05 V from that of the stack with no layer, for an unknown cause. So the zero of these shifts is unsure by about that much, and those from the blank were mostly more negative than the measured ones.", "threshold_shift_of_all_cells_V": {"mean": -0.314, "standard_error": 0.079, "cells": 126, "mean_from_the_stack_with_no_layer": -0.048}, "r2SCAN": {"vacuum_step_hafnia_less_silica_eV": -1.746, "slab_gap_eV": 4.292, "highest_filled_state_shares": {"O": 0.96, "Si": 0.02, "Hf": 0.01, "Tb": 0.01, "P": 0.01}, "lowest_empty_state_shares": {"O": 0.39, "Si": 0.0, "Hf": 0.61, "Tb": 0.0, "P": 0.0}, "threshold_shift_V": 0.469, "largest_force_left_eV_per_angstrom": 0.408, "dopants": {"P": {"effective_coordination_number": 3.95, "oxygen_bond_angstrom": 1.538, "share_of_its_oxygens_on_Si": 0.25, "share_of_its_oxygens_on_Hf": 0.5}, "Tb": {"effective_coordination_number": 5.55, "oxygen_bond_angstrom": 2.297, "share_of_its_oxygens_on_Si": 0.27, "share_of_its_oxygens_on_Hf": 0.73}}, "Si_O_Si_bridges": 41, "oxygens_on_one_Si": 14, "O_O_bonds": 0}, "structure_from_the_learned_potentials": {"cell_angstrom": [10.5, 10.5, 30.0], "elements": "O O O O O O Si O Si Si Si O O O O O Si Si Si O O O O O O Si Si Si O O O Si O O O O Si O O O O Si O O O O Si Si O O Si Si O O Si O O O O O Si Si Si Si O O O Si O O O Si O O Hf O O Hf Hf Hf O O O Hf O O O O Hf O O O Hf O O Hf O O O O Hf O Hf O O Hf O O O O O O Hf Hf Hf O Hf Hf O O O Hf Hf O Hf O O O Hf O Hf O O O O O O O O Hf Hf O O Hf O O O Tb O O Tb P O Tb O O O O P Tb O O Tb Tb O O", "tags": "0100011001001011101011011001110111101000011011110111000011000001101010102222111211211221221221212221112212222111221111111222111212112121212222111111111111111111111111", "positions_angstrom": [[2.609, 7.785, 8.469], [6.008, 5.158, 11.985], [5.663, 5.964, 8.686], [4.306, 8.141, 6.52], [8.296, 1.01, 6.357], [10.016, 7.772, 13.755], [6.495, 6.063, 15.014], [8.242, 5.737, 7.68], [5.286, 4.387, 8.619], [8.67, 8.625, 17.535], [10.488, 8.053, 6.634], [6.395, 3.799, 7.61], [2.287, 1.887, 11.79], [2.153, 3.563, 5.9], [5.41, 3.617, 9.994], [1.279, 9.654, 9.636], [0.645, 2.143, 11.792], [8.825, 5.439, 6.194], [1.284, 8.071, 9.321], [3.838, 4.085, 7.957], [4.694, 0.876, 10.638], [8.831, 5.811, 12.772], [0.274, 1.742, 6.19], [7.254, 2.877, 11.823], [8.125, 8.231, 12.263], [6.728, 1.001, 6.687], [0.624, 3.317, 6.435], [3.377, 0.738, 14.833], [5.659, 7.757, 11.715], [10.492, 0.824, 11.051], [6.477, 1.127, 8.315], [5.721, 0.191, 9.526], [0.003, 2.593, 13.153], [6.802, 9.75, 10.382], [4.627, 2.915, 12.327], [6.797, 8.0, 7.704], [1.236, 3.414, 9.448], [1.538, 8.068, 6.116], [9.853, 0.628, 8.385], [2.889, 5.972, 6.445], [6.051, 10.086, 6.263], [5.062, 6.402, 12.378], [1.629, 1.804, 9.202], [4.785, 4.361, 5.54], [3.953, 0.603, 13.295], [2.202, 4.626, 10.034], [3.866, 1.524, 11.956], [0.542, 0.591, 9.536], [9.567, 6.902, 5.896], [0.198, 3.313, 10.691], [7.029, 8.262, 11.017], [2.083, 5.759, 11.255], [9.976, 4.324, 5.865], [4.895, 9.647, 8.585], [7.15, 6.618, 8.498], [6.222, 2.207, 5.703], [4.561, 0.326, 15.89], [1.325, 7.081, 10.601], [7.487, 4.775, 5.431], [0.604, 3.731, 7.989], [3.409, 4.463, 6.423], [5.507, 8.925, 7.266], [6.265, 3.812, 5.989], [5.874, 3.599, 11.54], [3.598, 6.208, 11.75], [0.049, 7.833, 8.286], [5.188, 6.46, 14.043], [2.859, 7.511, 6.885], [7.625, 7.168, 9.958], [9.984, 9.557, 6.285], [6.885, 4.491, 14.802], [9.77, 0.587, 6.778], [8.808, 3.629, 22.555], [1.815, 8.88, 22.562], [7.058, 10.294, 23.04], [3.558, 1.234, 24.569], [0.069, 4.496, 20.798], [3.379, 0.78, 19.211], [1.965, 3.509, 20.485], [5.31, 2.381, 24.143], [5.077, 7.281, 19.114], [3.81, 2.186, 20.606], [3.564, 8.925, 24.52], [2.019, 3.078, 16.835], [5.408, 4.539, 18.656], [1.811, 6.158, 22.752], [7.061, 6.484, 24.564], [9.316, 2.123, 19.221], [7.06, 5.043, 23.039], [1.811, 3.63, 22.557], [1.723, 7.371, 15.383], [5.313, 3.627, 22.556], [3.56, 10.293, 23.043], [6.982, 4.948, 20.806], [8.81, 8.878, 22.558], [6.846, 6.128, 18.88], [0.062, 6.484, 24.566], [5.309, 0.906, 22.754], [7.06, 1.235, 24.565], [7.146, 0.24, 14.967], [0.621, 8.942, 15.045], [9.146, 9.604, 18.797], [8.809, 2.381, 24.14], [3.562, 3.676, 24.514], [3.545, 9.682, 20.811], [1.812, 7.629, 24.144], [1.811, 0.908, 22.754], [0.06, 1.236, 24.567], [3.562, 6.482, 24.565], [10.374, 7.456, 20.57], [7.144, 8.963, 17.214], [3.563, 4.811, 20.824], [0.06, 10.295, 23.043], [3.561, 5.043, 23.038], [8.762, 8.677, 20.554], [2.086, 10.281, 15.001], [5.34, 3.499, 20.454], [0.078, 0.638, 18.85], [1.973, 7.132, 19.186], [1.482, 1.704, 19.874], [3.586, 2.243, 17.883], [5.311, 7.63, 24.14], [1.81, 2.381, 24.142], [0.06, 8.926, 24.518], [5.499, 8.936, 20.293], [6.657, 2.235, 17.168], [7.14, 7.528, 20.365], [8.81, 0.905, 22.752], [1.616, 8.67, 20.407], [5.309, 8.878, 22.555], [6.256, 0.286, 16.875], [7.114, 9.982, 20.945], [5.311, 6.155, 22.75], [8.522, 4.62, 18.689], [7.058, 8.927, 24.515], [0.591, 1.722, 17.249], [7.06, 3.678, 24.516], [1.816, 9.924, 18.804], [0.057, 3.677, 24.513], [0.06, 5.045, 23.04], [8.811, 7.63, 24.143], [8.811, 6.157, 22.752], [0.05, 10.048, 20.879], [8.529, 3.482, 20.429], [6.913, 2.365, 20.487], [1.402, 5.296, 12.62], [9.952, 8.607, 16.592], [3.526, 5.878, 18.4], [5.179, 10.332, 18.793], [7.697, 7.134, 14.547], [8.617, 3.642, 13.209], [8.692, 7.206, 13.301], [6.178, 6.046, 16.633], [0.047, 5.932, 18.993], [9.657, 10.443, 14.503], [0.408, 4.25, 16.182], [8.652, 7.142, 18.283], [8.648, 2.248, 14.984], [8.583, 0.711, 15.219], [9.058, 2.938, 17.08], [3.277, 4.771, 16.407], [1.766, 4.372, 18.665], [1.696, 5.439, 14.725], [5.317, 3.702, 16.435], [2.989, 2.311, 15.205], [8.708, 0.637, 16.79]]}, "structure_after_r2SCAN": {"cell_angstrom": [10.5, 10.5, 30.0], "elements": "O O O O O O Si O Si Si Si O O O O O Si Si Si O O O O O O Si Si Si O O O Si O O O O Si O O O O Si O O O O Si Si O O Si Si O O Si O O O O O Si Si Si Si O O O Si O O O Si O O Hf O O Hf Hf Hf O O O Hf O O O O Hf O O O Hf O O Hf O O O O Hf O Hf O O Hf O O O O O O Hf Hf Hf O Hf Hf O O O Hf Hf O Hf O O O Hf O Hf O O O O O O O O Hf Hf O O Hf O O O Tb O O Tb P O Tb O O O O P Tb O O Tb Tb O O", "tags": "0100011001001011101011011001110111101000011011110111000011000001101010102222111211211221221221212221112212222111221111111222111212112121212222111111111111111111111111", "positions_angstrom": [[2.609, 7.785, 8.469], [5.926, 5.251, 11.878], [5.663, 5.964, 8.686], [4.306, 8.141, 6.52], [8.296, 1.01, 6.357], [9.905, 7.814, 13.765], [6.251, 6.275, 14.904], [8.242, 5.737, 7.68], [5.286, 4.387, 8.619], [8.046, 8.969, 17.063], [10.488, 8.053, 6.634], [6.395, 3.799, 7.61], [2.537, 2.182, 11.538], [2.153, 3.563, 5.9], [5.364, 3.616, 9.997], [1.35, 9.706, 9.509], [0.93, 2.097, 11.778], [8.825, 5.439, 6.194], [1.284, 8.124, 9.28], [3.838, 4.085, 7.957], [4.776, 0.907, 10.555], [8.699, 5.959, 12.659], [0.274, 1.742, 6.19], [7.558, 3.229, 11.528], [8.028, 8.371, 12.224], [6.728, 1.001, 6.687], [0.624, 3.317, 6.435], [3.044, 0.978, 14.486], [5.56, 7.808, 11.528], [10.73, 0.789, 11.073], [6.477, 1.127, 8.315], [5.758, 0.191, 9.477], [0.418, 2.477, 13.21], [6.855, 9.774, 10.304], [4.991, 2.812, 12.362], [6.797, 8.0, 7.704], [1.214, 3.43, 9.44], [1.538, 8.068, 6.116], [9.853, 0.628, 8.385], [2.889, 5.972, 6.445], [6.051, 10.086, 6.263], [4.946, 6.469, 12.212], [1.628, 1.846, 9.149], [4.785, 4.361, 5.54], [3.774, 0.612, 13.071], [2.098, 4.713, 9.947], [4.034, 1.606, 11.837], [0.588, 0.613, 9.487], [9.567, 6.902, 5.896], [0.218, 3.26, 10.75], [6.986, 8.293, 10.937], [1.956, 5.823, 11.156], [9.976, 4.324, 5.865], [4.895, 9.647, 8.585], [7.15, 6.618, 8.498], [6.222, 2.207, 5.703], [4.014, 0.428, 15.649], [1.248, 7.194, 10.592], [7.487, 4.775, 5.431], [0.604, 3.731, 7.989], [3.409, 4.463, 6.423], [5.507, 8.925, 7.266], [6.265, 3.812, 5.989], [6.049, 3.687, 11.468], [3.448, 6.243, 11.688], [0.049, 7.833, 8.286], [5.012, 6.581, 13.853], [2.859, 7.511, 6.885], [7.638, 7.165, 9.954], [9.984, 9.557, 6.285], [6.673, 4.713, 14.925], [9.77, 0.587, 6.778], [8.061, 3.909, 21.931], [1.068, 9.16, 21.938], [6.312, 10.573, 22.416], [2.812, 1.514, 23.945], [-0.655, 4.8, 20.202], [2.663, 1.072, 18.549], [1.224, 3.79, 19.808], [4.563, 2.661, 23.519], [4.332, 7.598, 18.596], [3.064, 2.461, 19.968], [2.817, 9.205, 23.896], [1.343, 3.361, 16.048], [4.651, 4.828, 18.07], [1.065, 6.438, 22.128], [6.314, 6.764, 23.94], [8.658, 2.535, 18.528], [6.313, 5.323, 22.415], [1.064, 3.91, 21.934], [1.479, 7.972, 15.46], [4.566, 3.907, 21.932], [2.813, 10.573, 22.42], [6.228, 5.216, 20.231], [8.063, 9.158, 21.934], [6.116, 6.433, 18.407], [-0.685, 6.764, 23.943], [4.562, 1.186, 22.131], [6.314, 1.515, 23.941], [6.584, 0.574, 14.415], [0.26, 9.37, 14.905], [8.231, 10.084, 18.272], [8.062, 2.661, 23.516], [2.815, 3.956, 23.89], [2.787, 10.022, 20.2], [1.066, 7.909, 23.52], [1.064, 1.188, 22.13], [-0.687, 1.516, 23.943], [2.815, 6.762, 23.941], [9.673, 7.794, 20.052], [6.595, 9.189, 16.459], [2.808, 5.094, 20.183], [-0.686, 10.575, 22.419], [2.814, 5.323, 22.414], [8.024, 8.969, 19.941], [1.612, 10.762, 14.592], [4.591, 3.77, 19.837], [-0.677, 0.988, 18.13], [1.253, 7.449, 18.659], [0.745, 1.98, 19.227], [2.823, 2.602, 17.293], [4.564, 7.91, 23.516], [1.064, 2.661, 23.518], [-0.687, 9.206, 23.894], [4.757, 9.238, 19.746], [6.03, 2.514, 16.657], [6.38, 7.83, 19.891], [8.063, 1.185, 22.128], [0.879, 9.032, 19.792], [4.562, 9.158, 21.932], [5.77, 0.542, 16.443], [6.375, 10.286, 20.36], [4.564, 6.435, 22.126], [7.787, 4.996, 18.116], [6.311, 9.206, 23.891], [-0.048, 2.056, 16.56], [6.314, 3.957, 23.892], [1.085, 10.247, 18.129], [-0.689, 3.957, 23.89], [-0.687, 5.325, 22.416], [8.064, 7.91, 23.519], [8.064, 6.437, 22.129], [-0.693, 10.368, 20.249], [7.8, 3.774, 19.788], [6.185, 2.663, 19.78], [1.112, 5.341, 12.423], [9.486, 9.003, 16.385], [2.792, 6.23, 17.784], [4.534, 10.652, 18.261], [7.533, 7.27, 14.451], [9.238, 3.803, 12.722], [8.543, 7.321, 13.247], [5.688, 6.525, 16.38], [-0.664, 6.27, 18.49], [9.098, 10.506, 14.107], [-0.248, 4.578, 15.316], [7.979, 7.57, 17.93], [8.292, 2.423, 14.259], [8.044, 0.944, 14.651], [8.226, 3.394, 16.342], [2.58, 5.106, 15.791], [0.99, 4.654, 17.969], [1.095, 6.136, 14.432], [4.588, 3.89, 15.896], [2.878, 2.606, 14.732], [8.113, 1.001, 16.237]]}, "notes_on_the_results": {"known_limit": "Where our DFT code holds a lanthanide's 4f shell in the core, it uses pslibrary's PAW files with an added f projector. That projector was set by agreement with VASP, so a repeat in VASP isn't wholly independent. "}, "run_times": ["melt and quench of 2 cells with the learned potential PET-MAD, 64 runs (166 atoms): 2,420 to 5,360 s each on 4 vCPUs (AMD EPYC, Intel Xeon).", "r²SCAN relaxation in our DFT code, 128 runs (166 atoms): 146 to 1,028 s each on 16 vCPUs (AMD EPYC, Intel Xeon).", "HSE06 single point in our DFT code, 4 runs (166 atoms): 544 to 955 s each on 16 vCPUs (AMD EPYC, Intel Xeon)."]}